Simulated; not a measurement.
{"formula": "HfPdPt", "space_group": "I4mm", "property": "electric field gradients and quadrupole couplings", "method": {"name": "r²SCAN", "program": "our DFT code", "known_error": "These runs use's own PAW data, which differ from the ground state's."}, "notes": ["The gradients are for atoms at rest. Vzz is the tensor's principal value of largest size. A coupling is the size of eQVzz/h, for the isotope's tabulated quadrupole moment Q (Stone, IAEA, INDC(NDS)-0833, 2021).", "Spin–orbit coupling is left out, which can move the gradients at and beside Hf and Pt. In our tests it moved some heavy elements' by next to nothing, and Bi's in Bi₂Se₃ by over half.", "We haven't compared a gradient at Pt with measurement, so the known error doesn't cover it."], "caution": "Some of these results are doubtful; see the notes after them.", "structure": {"cell": {"a": 3.426, "c": 8.689}, "sites": [["Hf", "2a", 0, 0, 0], ["Pd", "2a", 0, 0, 0.3345], ["Pt", "2a", 0, 0, 0.6559]], "relaxed_in": "r²SCAN", "starting_structure": "a calculated one from the Open Quantum Materials Database"}, "values": {"sites": {"Hf": {"Vzz_1e21_V_per_m2": 4.28, "asymmetry": 0.0, "isotope": "177Hf", "quadrupole_coupling_size_MHz": 349, "highest_NQR_line_MHz": 74.7}, "Pd": {"Vzz_1e21_V_per_m2": -9.08, "asymmetry": 0.0, "isotope": "105Pd", "quadrupole_coupling_size_MHz": 145, "highest_NQR_line_MHz": 43.5}, "Pt": {"Vzz_1e21_V_per_m2": -26.4, "asymmetry": 0.0, "Vzz_axis": "along c (along its bonds to Hf and Pd)"}}}, "ground_state": {"method": "r²SCAN", "program": "our DFT code", "energy_above_hull_meV_per_atom": 66, "magnetic_order": "none"}, "notes_on_the_results": {"notes": ["By Löwdin's projections in our DFT code, Pt's d orbitals hold 9.00 electrons, and dxy + dx²−y² − (dxz + dyz)/2 − dz² is −0.01, with z along the axis of Vzz. These counts move charge from anions to cations, so they compare only between sites with like neighbours, and to about 0.03 electron. A positive imbalance makes Vzz more positive, but uneven p orbitals, which aren't counted, often outweigh it.", "The gradient at Pd and Pt is what is left of large parts that cancel. In our repeats of gradients over 0.3 × 10²¹ V/m² that passed our other checks, our DFT code's and VASP's sizes differed by over a quarter at 3 of 36 sites of Pd.", "At Hf and Pd, a coarser mesh of k-points may change the gradient by up to a quarter, or by 0.04 × 10²¹ V/m² where it is small."]}, "run_times": {"this_property": ["Our DFT code, r²SCAN single point with electric field gradients (3 atoms, 19,773 k-points): 3.4 min on 4 vCPUs (Intel Xeon).", "Our DFT code, r²SCAN single point with electric field gradients on a coarser k-mesh as a check (3 atoms, 7,776 k-points): 88 s on 4 vCPUs (Intel Xeon).", "Our DFT code, r²SCAN single point (3 atoms, 4,000 k-points): 56 s on 4 vCPUs (Intel Xeon).", "Together these used 23 vCPU-minutes."]}}